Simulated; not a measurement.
{"formula": "La2Pt3AgGe4", "space_group": "P-4m2", "property": "plasma frequency and Fermi velocity", "method": {"name": "r²SCAN", "program": "The DFT code and BoltzTraP2 26.3.1", "known_error": "In our tests on 28 metals, its plasma frequencies missed the measured ones by 13% in the median and were mostly too high, most of all in the magnets Fe and FeSn, at 1.7 and 2.6 times the measured."}, "notes": ["BoltzTraP2 interpolated the bands from 270 irreducible k-points. The sums over the Fermi surface are at 300 K, without spin–orbit coupling. The plasma frequency is Drude's, unscreened. All electrons are taken to have one mean free path λ, which isn't calculated. Correlations that make electrons heavier are left out."], "structure": {"cell": {"a": 4.424, "c": 10.113}, "sites": [["La", "2g", 0, 0.5, 0.2549], ["Pt", "1a", 0, 0, 0], ["Pt", "2g", 0, 0.5, 0.6174], ["Ag", "1b", 0.5, 0.5, 0], ["Ge", "1c", 0.5, 0.5, 0.5], ["Ge", "1d", 0, 0, 0.5], ["Ge", "2g", 0, 0.5, 0.8637]], "relaxed_in": "r²SCAN", "starting_structure": "a calculated one from the Alexandria database"}, "values": {"plasma_frequency_eV": 4.67, "rms_fermi_velocity_1e5_m_per_s": 6.19, "resistivity_times_mean_free_path_1e-16_ohm_m2": 14.3, "lowest_plasma_frequency_eV": 3.41, "highest_plasma_frequency_eV": 5.19, "resistivity_times_mean_free_path_along_best_axis_1e-16_ohm_m2": 11.8, "resistivity_times_mean_free_path_along_worst_axis_1e-16_ohm_m2": 24.9}, "ground_state": {"method": "r²SCAN", "program": "dft", "energy_above_hull_meV_per_atom": 14, "magnetic_order": "none"}, "notes_on_the_results": {"notes": ["The plasma frequency is 5.19 eV in the ab plane and 3.41 along c, with a root mean square of 4.67. On their own k-mesh, these sums have 0.43 states per eV and atom at the Fermi level.", "The resistivity times λ is 11.8 × 10⁻¹⁶ Ω m² in the ab plane and 24.9 along c, with a harmonic mean of 14.3."]}, "run_times": {"this_property": ["r²SCAN single point with band energies (10 atoms, 256 k-points, bands at 50 k-points): 31 s on 4 vCPUs (AMD EPYC).", "r²SCAN single point with band energies, 4 runs (10 atoms, 256 k-points): from 13 s (bands at 270 k-points) to 31 s (bands at 320 k-points) on 16 vCPUs (AMD EPYC), summing to 90 s.", "BoltzTraP2, band interpolation and Boltzmann transport, 3 runs (10 atoms, 6 bands): from 4 s (50 irreducible k-points) to 5 s (270 irreducible k-points) on 4 vCPUs (Intel Xeon), summing to 13 s.", "Together these used 27 vCPU-minutes."]}}